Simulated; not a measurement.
{"formula": "Sr3MgPtO6", "space_group": "R-3c", "property": "point defect", "of": {"defect": "O vacancy"}, "method": {"name": "HSE06 supercell at one k-point, with the atoms held where r²SCAN left them after a search in PBEsol, and corrected for its size", "program": "VASP 6.6.1, with our DFT code for the band gap and the permittivities, and pydefect 0.10.1 for the correction", "known_error": "Seven anion vacancies' levels were 0.5 eV from measured ones on average."}, "notes": ["Charges from +2 to 0 were calculated, in a supercell of 66 atoms whose images lie 9.6 Å apart. There, at one mean-value k-point, away from Γ, VASP relaxed six defect structures with PBEsol, and then, with r²SCAN, the best at each charge that the defect held. A relaxation stops, often at its first step in the second functional, once it is predicted to gain under 4 meV more in the first or 8 meV in the second, and that gain is counted. One that runs out of steps may have up to 50 meV left. The size correction (after Kumagai and Oba) uses a static permittivity of 11.6 to 11.9 by axis.", "The remaining notes are on the crystal's structure and ground state.", "In our tests on compounds of Rh, Ir, Pd, Pt or Au with oxygen or a halogen, the gap in r²SCAN was typically 30 to 50% narrower than HSE06's, which may itself be too wide."], "caution": "Some of these results are doubtful; see the notes after them.", "values": {"host_band_gap_eV": 4.49, "stable_charges": [2, 1, 0], "further_charges_may_be_stable": true, "transition_levels": [{"charges": "+2/+1", "above_valence_band_eV": 0.35, "below_conduction_band_eV": 4.14}, {"charges": "+1/0", "above_valence_band_eV": 1.37, "below_conduction_band_eV": 3.12}]}, "structure": {"cell": {"a": 9.637, "c": 11.114}, "sites": [["Sr", "18e", 0.3655, 0, 0.25], ["Mg", "6a", 0, 0, 0.25], ["Pt", "6b", 0, 0, 0], ["O", "36f", 0.0211, 0.1724, 0.3841]], "relaxed_in": "r²SCAN", "starting_structure": "a measured one from the Crystallography Open Database"}, "ground_state": {"method": "r²SCAN", "program": "our DFT code", "energy_above_hull_meV_per_atom": 0, "magnetic_order": "none"}, "notes_on_the_results": {"notes": ["VASP then ran HSE06 on three of the defect's structures and on the perfect cell, with the atoms held. Those are the states that were stable in r²SCAN or might become so, and the hybrid hasn't tested any other charge. The valence-band top is the perfect cell's highest level, moved by r²SCAN's step from its k-point to the true top, and the gap of 4.5 eV is HSE06's by our DFT code. These values leave out spin–orbit coupling, which narrows the ground state's gap by 0.07 eV.", "As the Fermi level rises through the gap, the defect's charge goes from +2 to +1, then 0. (+2/+1) lies 0.35 eV above the valence-band top and 4.14 eV below the conduction-band bottom. (+1/0) lies 1.37 eV above the valence-band top and 3.12 eV below the conduction-band bottom. No negative state was found to be stable in the gap.", "Counting from the valence-band top, the study from r²SCAN's energies, in the same gap, has (+2/+1) at 0.41 eV; (+1/0) at 1.43 eV.", "At a charge of +2, its nearest Pt (at first 2.03 Å away) moves by under 0.05 Å on average, its nearest Mg (at first 2.16 Å away) moves about 0.3 Å outwards, and its nearest Sr (at first 2.47 Å away) moves about 0.15 Å outwards. At a charge of +1, with one unpaired electron and 86% of the atoms' spin on one Pt and one O, its nearest Pt (at first 2.03 Å away) moves about 0.15 Å inwards, its nearest Mg (at first 2.16 Å away) moves about 0.25 Å outwards, and its nearest Sr (at first 2.47 Å away) moves about 0.1 Å outwards. At a charge of 0, its nearest Pt (at first 2.03 Å away) moves about 0.3 Å inwards, its nearest Mg (at first 2.16 Å away) moves about 0.2 Å outwards, and its nearest Sr (at first 2.47 Å away) moves about 0.1 Å outwards.", "No run was made at a negative charge, since the search stops where PBEsol shows no level of the defect's own for more electrons, so such a state isn't ruled out.", "In the study in r²SCAN, the last hole at a charge of +2 is bound hardly more deeply, if at all, than one that traps itself in the perfect crystal, which gains 0.37 eV with its self-interaction avoided. So it may belong or pass to the host, and that charge may not be stable. In such a compound of Pt, HSE06's gap may be too wide as well as too narrow, and the levels' depths err with it."]}, "run_times": {"this_property": ["Our DFT code, r²SCAN single point (22 atoms, 32 k-points): 12 s on 4 vCPUs (AMD EPYC).", "Our DFT code, HSE06 single point with band energies (22 atoms, 3×3×3 k-mesh, bands at 3 k-points): 65 s on 16 vCPUs (AMD EPYC).", "Our DFT code, r²SCAN single point with band energies (22 atoms, 80 k-points, bands at 4 k-points): 21 s on 4 vCPUs (AMD EPYC).", "Our DFT code, r²SCAN DFPT Γ-point phonons, permittivity and Born charges with their ground state (22 atoms, 32 k-points, further k-points of its own for the field's response): 38 s on 16 vCPUs (AMD EPYC).", "pydefect, finite-size charge corrections, 8 runs: 2 to 3 s each on 4 vCPUs (AMD EPYC), summing to 18 s.", "Its runs, timed or not, include those on the perfect crystal, and the semilocal search for the defect's structures."]}}